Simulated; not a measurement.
{"formula": "BaYIO6", "space_group": "P312", "property": "relaxed structure and formation energy", "method": {"name": "r²SCAN", "program": "our DFT code", "known_error": "On oxides and halides in our tests, it missed measured formation enthalpies by 0.07 eV per atom and volumes by 1% on average. Its competing phases and elements may have used any of our builds. Put on one zero, their energies agreed within 0.13 meV per atom in nine of ten, but about one magnetic run in fifty ended in another state."}, "notes": ["A learned potential took the relaxation's first steps, and DFT finished it. No distortion of lower symmetry was looked for, except any that an order of spins or orbitals brings, so the crystal may be unstable against one.", "The values with spin–orbit coupling rest on a further run, with no atom moved. All the others leave it out. In our tests on six compounds, our DFT code and VASP differed by 0.01 eV per atom on average in the coupling's effect on the formation energy.", "The hull is built from a list of measured and predicted phases of these elements, in the same method. Most of those were relaxed by a learned potential and then loosely by DFT, which in a few left the potential's cell as it was.", "In our tests the cohesive energies of 22 transition metals missed by 0.4 eV per atom on average, and a compound carries its elements' errors in proportion.", "The formation energy is relative to bcc Ba, hcp Y (ferromagnetic in r²SCAN, unlike the real metal; the moments lower that metal by about 40 meV per Y atom), solid I₂ and O₂ molecules.", "Our list of phases has no other structure of this formula, so none was compared.", "The gap in r²SCAN is typically 20 to 30% too narrow, by our tests."], "structure": {"cell": {"a": 5.628, "c": 5.533}, "sites": [["Ba", "1a", 0, 0, 0], ["Y", "1d", "1/3", "2/3", 0.5], ["I", "1f", "2/3", "1/3", 0.5], ["O", "6l", 0.4017, 0.0488, 0.6952]], "relaxed_in": "r²SCAN", "before_relaxation": {"source": "a calculated one from the Alexandria database", "space_group": "P312", "cell": {"a": 5.686, "c": 5.61}, "sites": [["Ba", "1a", 0, 0, 0], ["Y", "1d", "1/3", "2/3", 0.5], ["I", "1f", "2/3", "1/3", 0.5], ["O", "6l", 0.4015, 0.0476, 0.6952]]}}, "values": {"formation_energy_eV_per_atom": -2.07, "energy_above_hull_meV_per_atom": 28, "cohesive_energy_eV_per_atom": 4.79, "band_gap_eV": 3.03, "gap_is_direct": true, "least_direct_gap_eV": 3.03, "density_g_per_cm3": 4.91, "volume_Å3_per_atom": 16.86, "magnetic_order": "none", "formation_energy_with_spin_orbit_eV_per_atom": -2.06, "band_gap_with_spin_orbit_eV": 3.03, "least_direct_gap_with_spin_orbit_eV": 3.03, "dimensions_of_bonding": 3, "is_polar": false, "nearest_neighbours_Å": {"I–O": 1.89, "Y–O": 2.26, "Ba–O": 2.72}, "neighbours": {"Ba": "6 O at 2.72 Å [BaO₆ octahedron, angles 86 to 102°]", "Y": "6 O at 2.26 Å", "I": "6 O at 1.89 Å [IO₆ octahedron, angles 86 to 94°]", "O": "1 I at 1.89 Å, 1 Y at 2.26 Å and 1 Ba at 2.72 Å"}, "lowest_mixture_of_other_formulas": [{"formula": "Y3IO8", "space_group": "P2_1/c", "share_of_atoms": 0.444, "formation_energy_eV_per_atom": -2.652, "structure_is_by_analogy": true}, {"formula": "Ba5I2O12", "space_group": "Pnma", "share_of_atoms": 0.352, "formation_energy_eV_per_atom": -2.07, "structure_is_from": "the Materials Project"}, {"formula": "Ba(IO3)2", "space_group": "C2/c", "share_of_atoms": 0.167, "formation_energy_eV_per_atom": -1.139, "structure_is_from": "the Materials Project"}, {"formula": "O2", "space_group": "C2/m", "share_of_atoms": 0.037, "formation_energy_eV_per_atom": -0.028, "structure_is_from": "the Materials Project"}], "energy_above_that_mixture_meV_per_atom": 28}, "notes_on_the_results": {"notes": ["Through its 6 O, Ba shares corners with 6 Y and 6 I. Through its 6 O, Y shares edges with 3 I, and corners with 6 Ba. Through its 6 O, I shares edges with 3 Y, and corners with 6 Ba.", "The relaxed crystal is itself among the listed phases, one from Alexandria.", "No moments survive from a start with parallel spins.", "The band gap is direct, at Γ."]}, "run_times": {"relaxation_and_ground_state": ["The learned potential PET-MAD, first guess at the structure, which DFT may not use (9 atoms): 9 s on 4 vCPUs (AMD EPYC).", "Our DFT code, r²SCAN single point, 3 runs (9 atoms): from 6 s (4×4×4 k-mesh, spin-polarised) to 22 s (7×7×7 k-mesh) on 4 vCPUs, summing to 39 s.", "Our DFT code, r²SCAN relaxation (9 atoms, 4×4×4 k-mesh, 6 steps): 18 s on 4 vCPUs (Intel Xeon).", "Our DFT code, r²SCAN single point with band energies, 2 runs (9 atoms, 4×4×4 k-mesh): 10 s (bands at 3 k-points) and 22 s (bands at 65 k-points) on 4 vCPUs (Intel Xeon).", "Our DFT code, r²SCAN+SOC single point with band energies (9 atoms, 4×4×4 k-mesh, bands at 8 k-points): 21 s on 4 vCPUs (Intel Xeon).", "Together these used 7.9 vCPU-minutes."]}}